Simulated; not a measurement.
{"property": "formation energy of a set of charged defects, by several methods", "host": "BaO", "host_structure": "rock-salt", "defect": "Schottky pair", "definition": "The energy to make a vacancy of Ba and one of O, whose ions go to extend the crystal, with the defects far apart and fully charged.", "in_every_method": "The structures are r²SCAN's, in fixed supercells on the host's r²SCAN lattice, and the other methods' values are at those. A method shares the doubts of those that it builds on. There is no zero-point, thermal or spin–orbit term, and the two functionals have no added dispersion term. The supercells have no spin polarisation.", "check_against_measurements": "The measured energies were of five alkali halides and three fluorite-type fluorides, and are themselves unsure by 0.1 to 0.3 eV. None was of doubly charged defects, for which the error from the cell's size is likely to be several times as large.", "methods": [{"method": "r²SCAN", "program": "dft", "how": "Plane-wave PAW DFT at 520 eV, in 216 sites. The structures were relaxed with Γ alone, and the value is from single points with one mean-value k-point. It includes 0.17 eV for the periodic images, as point charges in r²SCAN's static permittivity of 59.4.", "known_error": "It missed 8 measured pair energies of halides by 0.20 eV on average (at worst 0.31 too low).", "formation_energy_eV": 2.98}, {"method": "HSE06", "program": "dft", "how": "r²SCAN's value, plus the change from r²SCAN to HSE06 in self-consistent single points, in 64 sites at 520 eV with one mean-value k-point.", "known_error": "It missed 8 measured pair energies of halides by 0.32 eV on average (at worst 0.52 too low).", "formation_energy_eV": 2.81}, {"method": "RPA+ on r²SCAN's orbitals", "program": "dft", "how": "r²SCAN's value, plus the change from r²SCAN to exact exchange with random-phase correlation and a local short-range correction, evaluated once on r²SCAN's orbitals. That is for the whole cell of 64 sites at 500 eV, without the cores' correlation, at the one k-point (½, ½, 0).", "known_error": "It missed 8 measured pair energies of halides by 0.12 eV on average (at worst 0.31 too high).", "formation_energy_eV": 3.44, "each_run_with_its_scf": ["29.2 minutes on 32 vCPUs, with 17 GiB", "15.1 minutes on 32 vCPUs, with 15 GiB", "14.1 minutes on 32 vCPUs, with 16 GiB"]}, {"method": "RPA+ on HSE06's orbitals", "program": "dft", "how": "HSE06's value, plus the change from HSE06 to exact exchange with random-phase correlation and a local short-range correction, evaluated once on HSE06's orbitals. That is for the whole cell of 64 sites at 500 eV, without the cores' correlation, at the one k-point (½, ½, 0).", "known_error": "It missed 8 measured pair energies of halides by 0.12 eV on average (at worst 0.31 too high).", "formation_energy_eV": 3.44, "each_run_with_its_scf": ["36.6 minutes on 32 vCPUs, with 21 GiB", "15.3 minutes on 32 vCPUs, with 20 GiB", "15.5 minutes on 32 vCPUs, with 20 GiB"]}, {"method": "CCSD(T) embedded in RPA+", "program": "dft", "how": "The value in RPA+ on HSE06's orbitals, plus the change when coupled cluster with singles, doubles and perturbative triples replaces it for 56 electrons on and around 1 Ba and 6 O, and in turn for 56 electrons on and around 1 O and 6 Ba in the perfect crystal, and for the same region with its defect, in the same cell and at the same k-point. It keeps about 8 to 11 virtual natural orbitals for each occupied one, with an MP2 correction for more. The rest of the crystal stays in RPA+. The change for the ions that go to extend the crystal is from its whole cubic cell at (½, ½, ½).", "known_error": "It missed 8 measured pair energies of halides by 0.26 eV on average (at worst 0.57 too low). That is further than RPA+ or r²SCAN, partly from its few virtual orbitals: 18 for each occupied one raised NaCl's by 0.27 eV, though 20 hardly moved LiF's.", "doubts": [], "formation_energy_eV": 3.17, "each_run_with_its_scf_and_rpa": ["44.9 minutes on 32 vCPUs, with 39 GiB", "33.5 minutes on 32 vCPUs, with 35 GiB", "57.8 minutes on 32 vCPUs, with 37 GiB", "34.0 minutes on 32 vCPUs, with 34 GiB", "0.2 minutes on 32 vCPUs, with 4 GiB", "9.4 minutes on 32 vCPUs, with 41 GiB"]}], "warnings_in_those_runs": {"correlation_precision": "With these settings, the correlated method runs partly below double precision."}, "structures": {"about": "r²SCAN's places in the smaller cell, in Å, of the atoms near the change, in the perfect crystal and then with each defect. A star marks CCSD(T)'s region.", "unit_cell_ang": [[5.544, 0.0, 0.0], [0.0, 5.544, 0.0], [0.0, 0.0, 5.544]], "supercell_ang": [[11.088, 0.0, 0.0], [0.0, 11.088, 0.0], [0.0, 0.0, 11.088]], "atoms": [["Ba* 0.00 0.00 0.00 → absent", "O* 2.77 0.00 0.00 → 2.98 0.00 0.00", "O* 0.00 0.00 2.77 → 0.00 0.00 2.98", "O* 0.00 2.77 0.00 → 0.00 2.98 0.00", "O* 0.00 0.00 -2.77 → 0.00 0.00 -2.98", "O* 0.00 -2.77 0.00 → 0.00 -2.98 0.00", "O* -2.77 0.00 0.00 → -2.98 0.00 0.00"], ["O* 0.00 0.00 0.00 → absent", "Ba* -2.77 0.00 0.00 → -2.98 0.00 0.00", "Ba* 0.00 0.00 2.77 → 0.00 0.00 2.98", "Ba* 0.00 2.77 0.00 → 0.00 2.98 0.00", "Ba* 0.00 0.00 -2.77 → 0.00 0.00 -2.99", "Ba* 0.00 -2.77 0.00 → 0.00 -2.98 0.00", "Ba* 2.77 0.00 0.00 → 2.99 0.00 0.00"]]}, "run_times": ["r²SCAN relaxation of the crystal, in the DFT code (8 atoms): 13 s on 16 vCPUs (AMD EPYC).", "r²SCAN relaxation, in the DFT code, 4 runs (63 to 215 atoms): 16 to 84 s each on 16 vCPUs (AMD EPYC).", "r²SCAN single point, in the DFT code, 6 runs (63 to 216 atoms): 9 to 81 s each on 16 vCPUs (AMD EPYC).", "HSE06 single point, in the DFT code, 3 runs (63 to 64 atoms): 41 to 49 s each on 16 vCPUs (AMD EPYC).", "RPA+ single point, in the DFT code, 2 runs (64 atoms): 1,757 to 2,200 s each on 32 vCPUs (Intel Xeon).", "RPA+ single point on r²SCAN's orbitals, in the DFT code, 2 runs (63 atoms): 845 to 909 s each on 32 vCPUs (AMD EPYC).", "RPA+ single point on HSE06's orbitals, in the DFT code, 3 runs (8 to 63 atoms): 14 to 932 s each on 32 vCPUs (AMD EPYC).", "CCSD(T) within RPA+ single point on HSE06's orbitals, in the DFT code, 4 runs (8 to 64 atoms): 569 to 2,695 s each on 32 vCPUs (AMD EPYC).", "CCSD(T) within RPA+ single point, in the DFT code (64 atoms): 3,471 s on 32 vCPUs (Intel Xeon)."]}